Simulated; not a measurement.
{"formula": "RuRhGaSi", "space_group": "F-43m", "property": "band gap", "method": {"name": "HSE06, without phonons or spin–orbit coupling", "program": "dft", "known_error": "In our tests HSE06 closed several narrow gaps, of up to 0.3 eV, and an optical one of 0.75 eV. A zero can also be false where the real crystal has a lower symmetry."}, "values": {"band_gap_eV": 0.0}, "structure": {"cell": {"a": 5.92}, "sites": [["Ru", "4a", 0, 0, 0], ["Rh", "4b", 0.5, 0.5, 0.5], ["Ga", "4c", 0.25, 0.25, 0.25], ["Si", "4d", 0.75, 0.75, 0.75]], "relaxed_in": "r²SCAN", "starting_structure": "a calculated one from the Alexandria database"}, "ground_state": {"method": "r²SCAN", "program": "dft", "energy_above_hull_meV_per_atom": 88, "band_gap_eV": 0.0, "magnetic_order": "none"}, "notes_on_the_results": {"notes": ["The valence and conduction bands overlap, by at least 0.37 eV."]}, "run_times": {"this_property": ["HSE06 single point with band energies (4 atoms, 7×7×7 k-mesh, bands at 8 k-points): 14 s on 16 vCPUs (AMD EPYC)."]}}